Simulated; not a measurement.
{"formula": "Ba5TiN4F2", "space_group": "Amm2", "property": "effective masses", "method": {"name": "r²SCAN without spin–orbit coupling or phonons, as the bare bands' conductivity masses, averaged over each edge's carriers at 300 K", "program": "The DFT code and BoltzTraP2 26.3.1", "known_error": "In our tests against HSE06 with spin–orbit coupling, r²SCAN's mean masses were 8% off for the electrons of 12 semiconductors and 13% off for the holes of nine, which were mostly too light."}, "notes": ["A carrier's mass is the harmonic mean over directions.", "The distance to the next band is the least at one k-point, among the states within 0.1 eV of the edge.", "Coordinates of k are in the reciprocal axes of the conventional cell."], "values": {"electron_mass_mₑ": 0.89, "electron_masses_by_direction_mₑ": {"along b": 0.52, "along a": 1.2, "along c": 1.6}, "electron_density_of_states_mass_mₑ": 0.96, "effective_density_of_conduction_states_at_300_K_per_cm3": 2.4e+19, "conduction_bottom_at": "Γ", "distance_to_the_next_conduction_band_eV": 0.87, "hole_mass_mₑ": 1.3, "hole_masses_by_direction_mₑ": {"along b": 0.88, "along c": 1.1, "along a": 4.3}, "hole_density_of_states_mass_mₑ": 2.0, "effective_density_of_valence_states_at_300_K_per_cm3": 7e+19, "valence_top_at": "zone-boundary point k = (0.5, 0, 0)", "distance_to_the_next_valence_band_eV": 0.0}, "structure": {"cell": {"a": 7.783, "b": 10.2, "c": 6.37}, "sites": [["Ba", "2a", 0, 0, 0], ["Ba", "8f", 0.2824, 0.1815, 0.4902], ["Ti", "2b", 0.5, 0, 0.011], ["N", "4c", 0.2924, 0, 0.1878], ["N", "4e", 0.5, 0.1548, 0.8295], ["F", "4d", 0, 0.2187, 0.7577]], "relaxed_in": "r²SCAN", "starting_structure": "a calculated one from the Alexandria database"}, "ground_state": {"method": "r²SCAN", "program": "dft", "energy_above_hull_meV_per_atom": 83, "magnetic_order": "none"}, "notes_on_the_results": {"notes": ["The remaining notes are on the crystal's structure and ground state.", "At its size, the gap in r²SCAN is typically 20 to 40% too narrow, by our tests, and can be under half the real one."]}, "run_times": {"this_property": ["r²SCAN single point with band energies, 2 runs (12 atoms, 45 k-points): 16 s (bands at 28 k-points) and 22 s (bands at 46 k-points) on 4 vCPUs (AMD EPYC).", "r²SCAN single point with band energies, 4 runs (12 atoms, 45 k-points): from 18 s (bands at 179 k-points) to 28 s (bands at 320 k-points) on 16 vCPUs, summing to 92 s.", "BoltzTraP2, band interpolation and Boltzmann transport (12 atoms, 4 bands, 480 irreducible k-points): 17 s on 4 vCPUs (AMD EPYC).", "Together these used 28 vCPU-minutes."]}}